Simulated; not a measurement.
{"formula": "KNaSnF6", "space_group": "Pna2_1", "property": "piezoelectric response", "method": {"name": "r²SCAN, from the Berry phases and stresses of strained cells, the Born charges and the vibrations at Γ, at 0 K", "program": "dft", "known_error": "In our tests of r²SCAN on three crystals like wurtzite, d₃₃ was 2 to 20% from the measured one, and a soft crystal's coefficients, or those whose electrons' and atoms' parts largely cancel, can be much further off."}, "notes": ["The coefficients are the independent ones of one domain, in Voigt's notation, with x along a and y in the plane of a and b. e is for a held strain, and d for a free crystal. Both change sign in the inverted crystal.", "The values leave out spin–orbit coupling.", "The remaining notes are on the crystal's structure and ground state.", "The gap of a halide in r²SCAN is typically 25 to 35% too narrow, by our tests."], "caution": "Some of these results are doubtful; see the notes after them.", "structure": {"cell": {"a": 11.779, "b": 5.977, "c": 8.11}, "sites": [["K", "4a", 0.0445, 0.0386, 0], ["Na", "4a", 0.1478, 0.5563, 0.2459], ["Sn", "4a", 0.1355, 0.5512, 0.7439], ["F", "4a", 0.0105, 0.2875, 0.282], ["F", "4a", 0.0408, 0.2814, 0.7027], ["F", "4a", 0.125, 0.6497, 0.5129], ["F", "4a", 0.141, 0.4538, 0.9763], ["F", "4a", 0.2092, 0.8342, 0.8069], ["F", "4a", 0.2198, 0.8996, 0.197]], "relaxed_in": "r²SCAN", "starting_structure": "a measured one from the Crystallography Open Database"}, "values": {"largest_longitudinal_e_C_per_m2": 0.13, "largest_longitudinal_d_pC_per_N": 5.2, "largest_shear_d_pC_per_N": 10.2, "size_of_hydrostatic_d_pC_per_N": 3.9, "largest_longitudinal_g_mV_m_per_N": 114, "largest_thickness_coupling_k2_percent": 0.9, "largest_shear_thickness_coupling_k2_percent": null, "largest_clamped_film_e31f_C_per_m2": 0.16, "largest_harvesting_figure_GPa": 0.68, "e_C_per_m2": {"e15": 0.07, "e24": -0.01, "e31": 0.18, "e32": 0.01, "e33": 0.06}, "d_pC_per_N": {"d15": 6.4, "d24": -0.3, "d31": 6.5, "d32": -3.7, "d33": 1.2}, "elastic_constants_GPa": {"C11": 40.7, "C12": 26.8, "C13": 10.9, "C22": 51.2, "C23": 21.9, "C33": 63.4, "C44": 17.9, "C55": 10.2, "C66": 19.9}}, "ground_state": {"method": "r²SCAN", "program": "dft", "energy_above_hull_meV_per_atom": 0, "magnetic_order": "none"}, "notes_on_the_results": {"notes": ["The longitudinal e is largest in size along (x, y, z) = (0.76, 0.00, 0.65), at +0.13 C/m². Of that, −0.01 comes from the electrons with the atoms held, and +0.14 from the atoms' shifts.", "A plate's most nearly longitudinal thickness vibration has a coupling k² of up to 0.9%, with the plate's normal along (x, y, z) = (0.82, 0.00, 0.57). Along it, the static permittivity with the cell held is 5.1, and the stiffness against stretching is 39 GPa. A shear thickness vibration's k² is too unsure to count as a result, since a small error in the forces would change it by more than a quarter.", "In a film that its substrate holds in the plane, the transverse coefficient e₃₁,f, which is the charge on its faces for a stretch in the plane, is up to 0.16 C/m² in size, with the film's normal along c. With that normal, e₃₁,f is +0.16 C/m² for a stretch along (x, y, z) = (1.00, 0.00, 0.00), against −0.01 for one across that. Of the +0.16, 0.00 comes from the electrons with the atoms held, and +0.16 from the atoms' shifts, to which the vibration at 50 cm⁻¹ (46% Sn, 40% F and 10% K, by kinetic energy) gives +0.09. The harvesting figure e₃₁,f²/ε is up to 0.68 GPa, with the normal along c, where the film's relative permittivity is 4.5.", "In size, the largest longitudinal d is 5.2 pC/N, along (x, y, z) = (0.80, 0.00, 0.61). The largest voltage coefficient g of a plate with electrodes on its faces, which is d over the free crystal's permittivity, both along its normal, is 114 mV m/N, along (x, y, z) = (0.78, 0.00, 0.63). The largest shear coefficient of any cut is 10.2 pC/N in size, with the field along c, and the shear in the plane normal to the field. The hydrostatic coefficient, which is the polarisation that an equal pressure on all sides gives, is 3.9 pC/N in size. For a field along the polar axis, in whichever sense gives the larger result, the least of the three principal strain coefficients is −3.7 pC/N.", "Those oversensitive figures came out as follows: the shear k² 1.1%."]}, "run_times": {"this_property": ["r²SCAN DFPT Γ-point phonons, permittivity and Born charges with their ground state (36 atoms, 16 k-points, further k-points of its own for the field's response): 2.9 min on 16 vCPUs (Intel Xeon).", "r²SCAN single point with Berry-phase polarisation, 7 runs (36 atoms, 45 k-points): 20 to 31 s each on 16 vCPUs (Intel Xeon), summing to 3.1 min.", "Together these used 96 vCPU-minutes."]}}